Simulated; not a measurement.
{"formula": "Sr2NiSbO6", "space_group": "I4/m", "property": "Mössbauer parameters", "of": {"nucleus": "121Sb"}, "method": {"name": "r²SCAN", "program": "dft", "known_error": "In our tests its isomer shifts missed 16 measured ones by 0.5 mm/s on average, and its quadrupole couplings missed 83 measured ones of various elements, three of them Sb's, by 10% in the median."}, "notes": ["The parameters are for atoms at rest. Velocities are for the γ ray of 37.13 keV. They are calculated without the U, on the structure and in the magnetic order that r²SCAN+U gave. The coupling is eQVzz, for the ground level's tabulated quadrupole moment Q of −543 mb (Stone, IAEA, INDC(NDS)-0833, 2021).", "The hyperfine field rests on the calculated magnetic order, leaves out its orbital and dipolar parts, and isn't given as a value. At Sb in Pd₂MnSb it was 15% too large (Phys. Rev. C 13, OSTI 7362589).", "The isomer shift is against InSb, from the density at the nucleus by a straight line that is fitted to the measured shifts of 16 sites. In our tests that line put InSb itself at +0.47 mm/s, and not at zero. How well it ranks similar crystals hasn't been tested.", "Spin–orbit coupling is left out, which can move the gradients at and beside Sb. In our tests it moved some heavy elements' by next to nothing, and Bi's in Bi₂Se₃ by over half.", "The gradients are those of the magnetic state, whose order, uneven filling of the orbitals or slight distortion can give a site a gradient or an asymmetry that the structure's symmetry forbids.", "The remaining notes are on the crystal's structure and ground state.", "In our tests on oxides, the gap in r²SCAN with a U missed measured ones by 0.5 eV on average, and was about as often too wide as too narrow.", "r²SCAN+U can choose the wrong magnetic order, or give one to a crystal that really has none."], "caution": "The crystal's structure or ground state is in some doubt; see the notes after the results.", "values": {"sites": {"Sb": {"isomer_shift_mm_per_s": 7.94, "quadrupole_coupling_mm_per_s": 3.79, "Vzz_1e21_V_per_m2": -8.64, "asymmetry": 0, "Vzz_axis": "along c (towards a neighbouring O)", "contact_hyperfine_field_T": null}}}, "structure": {"cell": {"a": 5.434, "c": 8.236}, "sites": [["Sr", "4d", 0, 0.5, 0.25], ["Ni", "2a", 0, 0, 0], ["Sb", "2b", 0, 0, 0.5], ["O", "4e", 0, 0, 0.2621], ["O", "8h", 0.1995, 0.2904, 0]], "relaxed_in": "r²SCAN+U (U = 2.4 eV on Ni)", "starting_structure": "a calculated one from the Alexandria database"}, "ground_state": {"method": "r²SCAN+U", "program": "dft", "energy_above_hull_meV_per_atom": 37, "magnetic_order": "ferromagnetic"}, "notes_on_the_results": {"notes": ["At Sb the calculation gives a contact hyperfine field of +42.5 T, counted as positive along the crystal's net spin moment.", "By Löwdin's projections, Sb's valence shell holds 0.92 s and 1.79 p electrons, of which the p orbital along the axis of Vzz holds 0.60 electrons, and the two across it 0.59 each on average. These counts move charge from anions to cations, so they compare only between sites with like neighbours, and to about 0.03 electron. In our tests an imbalance of under 0.2 electron followed the gradient poorly. In a few test crystals an s electron was worth about −19 mm/s of shift, and a p electron +1.", "The remaining notes are on the crystal's structure and ground state.", "The gap depends on the magnetic order: on the k-points of the final runs in r²SCAN+U, an order with opposed spins at +10.1 meV per Ni has a gap about 0.3 eV wider than the given order's.", "The electrons with a U may settle in several states, and this is the lowest that a search found in this cell."]}, "run_times": {"this_property": ["r²SCAN single point, 3 runs (10 atoms, spin-polarised): from 13 s (75 k-points) to 40 s (300 k-points) on 4 vCPUs (AMD EPYC), summing to 92 s.", "r²SCAN single point with electric field gradients (10 atoms, 300 k-points, spin-polarised): 38 s on 4 vCPUs (AMD EPYC).", "Together these used 8.7 vCPU-minutes."]}}